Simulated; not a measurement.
{"material": "amorphous Ba₀.₆Al₀.₄O₁.₂ on GaN", "family": "amorphous insulators on GaN and silicon carbide", "design": {"channel": "GaN", "host": "Ba", "guest": "Al", "share": 0.4, "nitrogen": 0}, "what": "one periodic stack of amorphous Ba₀.₆Al₀.₄O₁.₂ and GaN(0001), with two interfaces", "formula": "Al20Ba30Ga120H18N120O69", "method": "Quenched from the melt with the learned potential PET-MAD, and partly relaxed in r²SCAN with the channel's inner planes held. The barriers use this stack's line-up, HSE06 edges for the channel, and dielectric-dependent PBE0 edges for the vibrating glass. The channel is two mirrored halves, whose backs are capped with hydrogen and face each other across a gap.", "check_against_measurements": {"summary": "Barriers for holes were compared with 18 photoemission values from three groups, mostly of simple oxides on GaN. A change of insulator within one group's values was 0.63 eV off, against 1.03 eV for predicting no change, but among the metal oxides alone it was hardly better than predicting no change. Barriers for electrons failed the same check (1.6 eV off, no better than no change), and oxynitrides, the interface's own dipole and the other properties are unchecked.", "properties": {"barrier for holes": {"bar": "missed, with an error in a change of 0.63 eV, where 0.5 was allowed and predicting no change gives 1.03", "least_change_taken_as_resolved": "0.65 eV"}}, "failed": {"barrier for electrons": "an error in a change of 1.63 eV, against a bar of 0.50 and 1.60 for predicting no change"}}, "caveats": ["The hybrid's gaps of these glasses can miss those of real films by about 2 eV either way. Silica's is 9.9 eV against a measured 8.9 (Afanas'ev and Stesmans, 2000), and MgO's barriers on GaN are 2.3 eV for holes and 0.1 for electrons, against a measured 1.2 and 2.8 (Supardan and colleagues, 2019)."], "caution": "Some of these results are doubtful; see the notes after them.", "quench_ps": 13.8, "barriers_ev": {"electrons": 1.475, "holes": 0.735}, "r2scan_gap_at_one_k_point_ev": 1.677, "largest_force_left_ev_angstrom": 0.228, "structure_from_learned_potential": {"lattice_angstrom": [[9.567, 5.524, 0.0], [-9.567, 5.524, 0.0], [0.0, 0.0, 53.993]], "sites_fractional": [["Ga", 0.0011, 0.5058, 0.5184], ["Ga", 0.1723, 0.8392, 0.5199], ["Ga", 0.0026, 0.0065, 0.5175], ["Ga", 0.1682, 0.3375, 0.5187], ["Ga", 0.3351, 0.6696, 0.5169], ["Ga", 0.3335, 0.1667, 0.5194], ["Ga", 0.5, 0.5013, 0.5205], ["Ga", 0.6673, 0.8373, 0.5176], ["Ga", 0.5024, 0.0058, 0.5203], ["Ga", 0.6713, 0.343, 0.5221], ["Ga", 0.8346, 0.6752, 0.517], ["Ga", 0.8317, 0.1714, 0.5215], ["N", 0.1688, 0.6717, 0.5073], ["N", 0.3357, 0.0018, 0.5071], ["N", 0.1694, 0.1705, 0.507], ["N", 0.3349, 0.5021, 0.5071], ["N", 0.5021, 0.839, 0.5074], ["N", 0.5018, 0.3362, 0.5089], ["N", 0.6649, 0.6685, 0.507], ["N", 0.8329, 0.0054, 0.5073], ["N", 0.6687, 0.1744, 0.5091], ["N", 0.8357, 0.5076, 0.5072], ["N", 0.0063, 0.84, 0.5077], ["N", 0.9986, 0.3372, 0.5081], ["Ga", 0.1665, 0.6674, 0.4711], ["Ga", 0.3338, 0.0001, 0.4715], ["Ga", 0.1677, 0.1673, 0.4711], ["Ga", 0.3337, 0.4996, 0.4712], ["Ga", 0.5005, 0.8349, 0.4712], ["Ga", 0.5009, 0.3338, 0.4723], ["Ga", 0.6656, 0.6661, 0.471], ["Ga", 0.8332, 0.0014, 0.4713], ["Ga", 0.6673, 0.1682, 0.4724], ["Ga", 0.833, 0.4999, 0.4713], ["Ga", 0.0017, 0.8343, 0.4712], ["Ga", 0.9993, 0.3332, 0.4718], ["N", 0.0, 0.5, 0.4597], ["N", 0.1667, 0.8333, 0.4597], ["N", 0.0, 0.0, 0.4597], ["N", 0.1667, 0.3333, 0.4597], ["N", 0.3333, 0.6667, 0.4597], ["N", 0.3333, 0.1667, 0.4597], ["N", 0.5, 0.5, 0.4597], ["N", 0.6667, 0.8333, 0.4597], ["N", 0.5, 0.0, 0.4597], ["N", 0.6667, 0.3333, 0.4597], ["N", 0.8333, 0.6667, 0.4597], ["N", 0.8333, 0.1667, 0.4597], ["Ga", 0.0, 0.5, 0.4234], ["Ga", 0.1667, 0.8333, 0.4234], ["Ga", 0.0, 0.0, 0.4234], ["Ga", 0.1667, 0.3333, 0.4234], ["Ga", 0.3333, 0.6667, 0.4234], ["Ga", 0.3333, 0.1667, 0.4234], ["Ga", 0.5, 0.5, 0.4234], ["Ga", 0.6667, 0.8333, 0.4234], ["Ga", 0.5, 0.0, 0.4234], ["Ga", 0.6667, 0.3333, 0.4234], ["Ga", 0.8333, 0.6667, 0.4234], ["Ga", 0.8333, 0.1667, 0.4234], ["N", 0.1667, 0.6667, 0.4116], ["N", 0.3333, 1.0, 0.4116], ["N", 0.1667, 0.1667, 0.4116], ["N", 0.3333, 0.5, 0.4116], ["N", 0.5, 0.8333, 0.4116], ["N", 0.5, 0.3333, 0.4116], ["N", 0.6667, 0.6667, 0.4116], ["N", 0.8333, 1.0, 0.4116], ["N", 0.6667, 0.1667, 0.4116], ["N", 0.8333, 0.5, 0.4116], ["N", 0.0, 0.8333, 0.4116], ["N", 1.0, 0.3333, 0.4116], ["Ga", 0.1667, 0.6667, 0.3753], ["Ga", 0.3333, 1.0, 0.3753], ["Ga", 0.1667, 0.1667, 0.3753], ["Ga", 0.3333, 0.5, 0.3753], ["Ga", 0.5, 0.8333, 0.3753], ["Ga", 0.5, 0.3333, 0.3753], ["Ga", 0.6667, 0.6667, 0.3753], ["Ga", 0.8333, 1.0, 0.3753], ["Ga", 0.6667, 0.1667, 0.3753], ["Ga", 0.8333, 0.5, 0.3753], ["Ga", 0.0, 0.8333, 0.3753], ["Ga", 1.0, 0.3333, 0.3753], ["N", 0.0, 0.5, 0.3635], ["N", 0.1667, 0.8333, 0.3635], ["N", 0.0, 0.0, 0.3635], ["N", 0.1667, 0.3333, 0.3635], ["N", 0.3333, 0.6667, 0.3635], ["N", 0.3333, 0.1667, 0.3635], ["N", 0.5, 0.5, 0.3635], ["N", 0.6667, 0.8333, 0.3635], ["N", 0.5, 0.0, 0.3635], ["N", 0.6667, 0.3333, 0.3635], ["N", 0.8333, 0.6667, 0.3635], ["N", 0.8333, 0.1667, 0.3635], ["Ga", 0.0, 0.5, 0.3272], ["Ga", 0.1667, 0.8333, 0.3272], ["Ga", 0.0, 0.0, 0.3272], ["Ga", 0.1667, 0.3333, 0.3272], ["Ga", 0.3333, 0.6667, 0.3272], ["Ga", 0.3333, 0.1667, 0.3272], ["Ga", 0.5, 0.5, 0.3272], ["Ga", 0.6667, 0.8333, 0.3272], ["Ga", 0.5, 0.0, 0.3272], ["Ga", 0.6667, 0.3333, 0.3272], ["Ga", 0.8333, 0.6667, 0.3272], ["Ga", 0.8333, 0.1667, 0.3272], ["N", 0.1667, 0.6667, 0.3154], ["N", 0.3333, 1.0, 0.3154], ["N", 0.1667, 0.1667, 0.3154], ["N", 0.3333, 0.5, 0.3154], ["N", 0.5, 0.8333, 0.3154], ["N", 0.5, 0.3333, 0.3154], ["N", 0.6667, 0.6667, 0.3154], ["N", 0.8333, 1.0, 0.3154], ["N", 0.6667, 0.1667, 0.3154], ["N", 0.8333, 0.5, 0.3154], ["N", 0.0, 0.8333, 0.3154], ["N", 1.0, 0.3333, 0.3154], ["H", 0.3333, 1.0, 0.2965], ["H", 0.1667, 0.1667, 0.2965], ["H", 0.3333, 0.5, 0.2965], ["H", 0.5, 0.8333, 0.2965], ["H", 0.6667, 0.6667, 0.2965], ["H", 0.6667, 0.1667, 0.2965], ["H", 0.8333, 0.5, 0.2965], ["H", 0.0, 0.8333, 0.2965], ["H", 1.0, 0.3333, 0.2965], ["Ga", 0.0024, 0.4991, 0.0007], ["Ga", 0.1634, 0.8301, 0.0001], ["Ga", 0.9989, 0.9994, 0.0022], ["Ga", 0.1676, 0.3323, 0.9986], ["Ga", 0.333, 0.6658, 0.9993], ["Ga", 0.3282, 0.1612, 0.9999], ["Ga", 0.4977, 0.499, 0.0003], ["Ga", 0.6636, 0.8291, 0.0009], ["Ga", 0.5023, 0.0024, 0.9987], ["Ga", 0.6685, 0.3341, 0.001], ["Ga", 0.832, 0.6675, 0.9996], ["Ga", 0.8339, 0.1653, 0.0012], ["N", 0.1678, 0.6677, 0.0122], ["N", 0.3338, 0.9974, 0.0114], ["N", 0.1655, 0.1672, 0.0122], ["N", 0.3316, 0.4989, 0.0119], ["N", 0.4992, 0.834, 0.0109], ["N", 0.497, 0.3296, 0.0112], ["N", 0.6649, 0.665, 0.0126], ["N", 0.8305, 0.9969, 0.0122], ["N", 0.6674, 0.1658, 0.0123], ["N", 0.8355, 0.5021, 0.0117], ["N", 0.9982, 0.8322, 0.0124], ["N", 0.0002, 0.3301, 0.0119], ["Ga", 0.1673, 0.6671, 0.048], ["Ga", 0.3337, 0.9996, 0.0477], ["Ga", 0.1672, 0.1678, 0.0482], ["Ga", 0.333, 0.4999, 0.0478], ["Ga", 0.4994, 0.8334, 0.0476], ["Ga", 0.4994, 0.3328, 0.0478], ["Ga", 0.6667, 0.6663, 0.0483], ["Ga", 0.8328, 0.9995, 0.0485], ["Ga", 0.6664, 0.1661, 0.0482], ["Ga", 0.834, 0.5007, 0.048], ["Ga", 0.9998, 0.8326, 0.0483], ["Ga", 0.0006, 0.333, 0.048], ["N", 0.0, 0.5, 0.06], ["N", 0.1667, 0.8333, 0.06], ["N", 0.0, 0.0, 0.06], ["N", 0.1667, 0.3333, 0.06], ["N", 0.3333, 0.6667, 0.06], ["N", 0.3333, 0.1667, 0.06], ["N", 0.5, 0.5, 0.06], ["N", 0.6667, 0.8333, 0.06], ["N", 0.5, 0.0, 0.06], ["N", 0.6667, 0.3333, 0.06], ["N", 0.8333, 0.6667, 0.06], ["N", 0.8333, 0.1667, 0.06], ["Ga", 0.0, 0.5, 0.0962], ["Ga", 0.1667, 0.8333, 0.0962], ["Ga", 0.0, 0.0, 0.0962], ["Ga", 0.1667, 0.3333, 0.0962], ["Ga", 0.3333, 0.6667, 0.0962], ["Ga", 0.3333, 0.1667, 0.0962], ["Ga", 0.5, 0.5, 0.0962], ["Ga", 0.6667, 0.8333, 0.0962], ["Ga", 0.5, 0.0, 0.0962], ["Ga", 0.6667, 0.3333, 0.0962], ["Ga", 0.8333, 0.6667, 0.0962], ["Ga", 0.8333, 0.1667, 0.0962], ["N", 0.1667, 0.6667, 0.1081], ["N", 0.3333, 1.0, 0.1081], ["N", 0.1667, 0.1667, 0.1081], ["N", 0.3333, 0.5, 0.1081], ["N", 0.5, 0.8333, 0.1081], ["N", 0.5, 0.3333, 0.1081], ["N", 0.6667, 0.6667, 0.1081], ["N", 0.8333, 1.0, 0.1081], ["N", 0.6667, 0.1667, 0.1081], ["N", 0.8333, 0.5, 0.1081], ["N", 0.0, 0.8333, 0.1081], ["N", 1.0, 0.3333, 0.1081], ["Ga", 0.1667, 0.6667, 0.1443], ["Ga", 0.3333, 1.0, 0.1443], ["Ga", 0.1667, 0.1667, 0.1443], ["Ga", 0.3333, 0.5, 0.1443], ["Ga", 0.5, 0.8333, 0.1443], ["Ga", 0.5, 0.3333, 0.1443], ["Ga", 0.6667, 0.6667, 0.1443], ["Ga", 0.8333, 1.0, 0.1443], ["Ga", 0.6667, 0.1667, 0.1443], ["Ga", 0.8333, 0.5, 0.1443], ["Ga", 0.0, 0.8333, 0.1443], ["Ga", 1.0, 0.3333, 0.1443], ["N", 0.0, 0.5, 0.1562], ["N", 0.1667, 0.8333, 0.1562], ["N", 0.0, 0.0, 0.1562], ["N", 0.1667, 0.3333, 0.1562], ["N", 0.3333, 0.6667, 0.1562], ["N", 0.3333, 0.1667, 0.1562], ["N", 0.5, 0.5, 0.1562], ["N", 0.6667, 0.8333, 0.1562], ["N", 0.5, 0.0, 0.1562], ["N", 0.6667, 0.3333, 0.1562], ["N", 0.8333, 0.6667, 0.1562], ["N", 0.8333, 0.1667, 0.1562], ["Ga", 0.0, 0.5, 0.1924], ["Ga", 0.1667, 0.8333, 0.1924], ["Ga", 0.0, 0.0, 0.1924], ["Ga", 0.1667, 0.3333, 0.1924], ["Ga", 0.3333, 0.6667, 0.1924], ["Ga", 0.3333, 0.1667, 0.1924], ["Ga", 0.5, 0.5, 0.1924], ["Ga", 0.6667, 0.8333, 0.1924], ["Ga", 0.5, 0.0, 0.1924], ["Ga", 0.6667, 0.3333, 0.1924], ["Ga", 0.8333, 0.6667, 0.1924], ["Ga", 0.8333, 0.1667, 0.1924], ["N", 0.1667, 0.6667, 0.2043], ["N", 0.3333, 1.0, 0.2043], ["N", 0.1667, 0.1667, 0.2043], ["N", 0.3333, 0.5, 0.2043], ["N", 0.5, 0.8333, 0.2043], ["N", 0.5, 0.3333, 0.2043], ["N", 0.6667, 0.6667, 0.2043], ["N", 0.8333, 1.0, 0.2043], ["N", 0.6667, 0.1667, 0.2043], ["N", 0.8333, 0.5, 0.2043], ["N", 0.0, 0.8333, 0.2043], ["N", 1.0, 0.3333, 0.2043], ["H", 0.3333, 1.0, 0.2232], ["H", 0.1667, 0.1667, 0.2232], ["H", 0.3333, 0.5, 0.2232], ["H", 0.5, 0.8333, 0.2232], ["H", 0.6667, 0.6667, 0.2232], ["H", 0.6667, 0.1667, 0.2232], ["H", 0.8333, 0.5, 0.2232], ["H", 0.0, 0.8333, 0.2232], ["H", 1.0, 0.3333, 0.2232], ["O", 0.3287, 0.1606, 0.6828], ["Al", 0.4653, 0.2299, 0.7045], ["Ba", 0.087, 0.5489, 0.8809], ["O", 0.1512, 0.312, 0.552], ["O", 0.2442, 0.9136, 0.7598], ["O", 0.4877, 0.3759, 0.7223], ["O", 0.7891, 0.1843, 0.8657], ["O", 0.757, 0.0222, 0.7799], ["O", 0.6178, 0.2964, 0.688], ["O", 0.5005, 0.6972, 0.5954], ["O", 0.1116, 0.4487, 0.6748], ["Ba", 0.7716, 0.4886, 0.7258], ["O", 0.6836, 0.8277, 0.9655], ["Ba", 0.1313, 0.3779, 0.7227], ["O", 0.3592, 0.0295, 0.5991], ["O", 0.887, 0.3304, 0.7371], ["O", 0.7094, 0.2298, 0.9235], ["O", 0.1931, 0.7539, 0.6878], ["O", 0.6479, 0.6312, 0.922], ["Ba", 0.3286, 0.8482, 0.9366], ["Al", 1.0, 0.1709, 0.5636], ["O", 0.8419, 0.882, 0.5957], ["O", 0.2889, 0.1349, 0.9662], ["O", 0.873, 0.5849, 0.5949], ["Al", 0.6606, 0.6621, 0.9539], ["Ba", 0.3079, 0.8802, 0.8064], ["O", 0.4943, 0.0069, 0.5541], ["Ba", 0.4669, 0.6176, 0.8916], ["O", 0.4123, 0.4843, 0.762], ["Ba", 0.52, 0.5072, 0.6738], ["O", 0.5153, 0.5155, 0.9666], ["O", 0.6707, 0.4332, 0.775], ["O", 0.5079, 0.8941, 0.7459], ["Ba", 0.9354, 0.399, 0.6079], ["O", 0.6705, 0.8022, 0.8709], ["O", 0.0135, 0.554, 0.5526], ["Al", 0.8317, 0.8471, 0.5642], ["Ba", 0.6692, 0.3004, 0.8787], ["O", 0.8138, 0.1315, 0.9659], ["O", 0.4869, 0.5186, 0.5543], ["O", 0.973, 0.0034, 0.5519], ["Ba", 0.0848, 0.8153, 0.615], ["O", 0.6992, 0.9943, 0.6933], ["O", 0.8823, 0.554, 0.8895], ["Al", 0.578, 0.9398, 0.7763], ["O", 0.6649, 0.6699, 0.7357], ["O", 0.3216, 0.6586, 0.9652], ["O", 0.519, 0.0699, 0.7783], ["O", 0.0284, 0.4978, 0.9674], ["Ba", 0.3137, 0.5978, 0.6301], ["O", 0.992, 0.0032, 0.9667], ["Al", 0.8557, 0.5543, 0.5637], ["Ba", 0.4258, 0.2661, 0.7679], ["Ba", 0.6229, 0.9771, 0.5914], ["Ba", 0.6645, 0.0054, 0.8984], ["O", 0.8435, 0.1647, 0.5558], ["O", 0.1786, 0.6469, 0.5965], ["Ba", 0.0876, 0.2258, 0.922], ["Ba", 0.1612, 0.9435, 0.7112], ["O", 0.1571, 0.4981, 0.9218], ["O", 0.8124, 0.6683, 0.9659], ["Al", 0.8444, 0.534, 0.6547], ["Ba", 0.4811, 0.1939, 0.642], ["Ba", 0.1503, 0.2163, 0.6648], ["Ba", 0.8077, 0.2432, 0.6803], ["Ba", 0.4409, 0.8019, 0.698], ["O", 0.4309, 0.1002, 0.7266], ["O", 0.4503, 0.975, 0.847], ["O", 0.2033, 0.8382, 0.5553], ["O", 0.8446, 0.7026, 0.5522], ["O", 0.1903, 0.9332, 0.8733], ["O", 0.175, 0.3499, 0.9645], ["O", 0.492, 0.8178, 0.7997], ["O", 0.7693, 0.6396, 0.6529], ["O", 0.4068, 0.3791, 0.6319], ["Al", 0.348, 0.0075, 0.567], ["O", 0.5267, 0.0269, 0.9642], ["Al", 0.9367, 0.0424, 0.6139], ["Ba", 0.6306, 0.6495, 0.782], ["O", 0.3208, 0.1345, 0.5527], ["Al", 0.1769, 0.503, 0.9544], ["Al", 0.4874, 0.5331, 0.7323], ["O", 0.5142, 0.7174, 0.6569], ["Ba", 0.4736, 0.3114, 0.9387], ["O", 0.7119, 0.3986, 0.5543], ["Al", 0.4874, 0.6691, 0.5641], ["Al", 0.3497, 0.9253, 0.8738], ["Ba", 0.7691, 0.8833, 0.6605], ["Al", 0.6844, 0.1755, 0.9544], ["O", 0.7471, 0.3732, 0.639], ["O", 0.6609, 0.8156, 0.553], ["O", 0.8495, 0.9924, 0.9231], ["Ba", 0.657, 0.5895, 0.6103], ["O", 0.4182, 0.0569, 0.8986], ["Ba", 0.3203, 0.298, 0.5846], ["O", 0.3391, 0.7729, 0.8872], ["Ba", 0.8728, 0.5201, 0.9382], ["Ba", 0.875, 0.7955, 0.894], ["Ba", 0.7925, 0.2839, 0.7782], ["Al", 0.0784, 0.5917, 0.6749], ["Al", 0.4163, 0.9869, 0.7502], ["O", 0.0246, 0.6051, 0.6438], ["O", 0.3901, 0.5572, 0.7099], ["Al", 0.1364, 0.9859, 0.9551], ["O", 0.0436, 0.1856, 0.5948], ["O", 0.1433, 0.8406, 0.9662], ["Ba", 0.6724, 0.9658, 0.8353], ["O", 0.299, 0.2409, 0.8985], ["O", 0.3356, 0.6703, 0.5518], ["O", 0.8127, 0.0808, 0.6268], ["O", 0.0308, 0.0102, 0.6362], ["O", 0.0447, 0.1173, 0.7085], ["Al", 0.8307, 0.9848, 0.9548], ["Ba", 0.8053, 0.9818, 0.7314], ["Al", 0.1869, 0.6736, 0.5654], ["O", 0.6824, 0.3214, 0.9674], ["O", 0.903, 0.5271, 0.6855], ["O", 0.1431, 0.9858, 0.9228], ["Al", 0.2584, 0.0654, 0.897]]}, "structure_after_r2scan": {"lattice_angstrom": [[9.567, 5.524, 0.0], [-9.567, 5.524, 0.0], [0.0, 0.0, 53.993]], "sites_fractional": [["Ga", 0.0008, 0.503, 0.5188], ["Ga", 0.1713, 0.835, 0.5202], ["Ga", 0.0015, 0.003, 0.518], ["Ga", 0.1666, 0.334, 0.5193], ["Ga", 0.3343, 0.6669, 0.5175], ["Ga", 0.3324, 0.1631, 0.52], ["Ga", 0.4982, 0.4976, 0.5207], ["Ga", 0.6661, 0.8338, 0.5183], ["Ga", 0.5016, 0.003, 0.5206], ["Ga", 0.671, 0.3402, 0.5222], ["Ga", 0.8336, 0.6719, 0.5175], ["Ga", 0.8303, 0.1679, 0.5215], ["N", 0.1684, 0.6687, 0.5073], ["N", 0.3344, 0.9987, 0.5073], ["N", 0.1685, 0.1675, 0.5073], ["N", 0.3331, 0.4991, 0.5073], ["N", 0.5016, 0.8361, 0.5077], ["N", 0.5008, 0.333, 0.5091], ["N", 0.6641, 0.6656, 0.5073], ["N", 0.8318, 0.0016, 0.5075], ["N", 0.6677, 0.1717, 0.509], ["N", 0.8358, 0.5054, 0.5073], ["N", 0.0054, 0.837, 0.5079], ["N", 0.9978, 0.3345, 0.5082], ["Ga", 0.1666, 0.6672, 0.4713], ["Ga", 0.3337, 0.9999, 0.4717], ["Ga", 0.1676, 0.1671, 0.4715], ["Ga", 0.3334, 0.4992, 0.4715], ["Ga", 0.5005, 0.8346, 0.4715], ["Ga", 0.5005, 0.3333, 0.4725], ["Ga", 0.6655, 0.6659, 0.4713], ["Ga", 0.8329, 0.0008, 0.4715], ["Ga", 0.6671, 0.1678, 0.4725], ["Ga", 0.8331, 0.4998, 0.4715], ["Ga", 0.0016, 0.8341, 0.4714], ["Ga", 0.9993, 0.333, 0.472], ["N", 0.0, 0.5, 0.4597], ["N", 0.1667, 0.8333, 0.4597], ["N", 0.0, 0.0, 0.4597], ["N", 0.1667, 0.3333, 0.4597], ["N", 0.3333, 0.6667, 0.4597], ["N", 0.3333, 0.1667, 0.4597], ["N", 0.5, 0.5, 0.4597], ["N", 0.6667, 0.8333, 0.4597], ["N", 0.5, 0.0, 0.4597], ["N", 0.6667, 0.3333, 0.4597], ["N", 0.8333, 0.6667, 0.4597], ["N", 0.8333, 0.1667, 0.4597], ["Ga", 0.0, 0.5, 0.4234], ["Ga", 0.1667, 0.8333, 0.4234], ["Ga", 0.0, 0.0, 0.4234], ["Ga", 0.1667, 0.3333, 0.4234], ["Ga", 0.3333, 0.6667, 0.4234], ["Ga", 0.3333, 0.1667, 0.4234], ["Ga", 0.5, 0.5, 0.4234], ["Ga", 0.6667, 0.8333, 0.4234], ["Ga", 0.5, 0.0, 0.4234], ["Ga", 0.6667, 0.3333, 0.4234], ["Ga", 0.8333, 0.6667, 0.4234], ["Ga", 0.8333, 0.1667, 0.4234], ["N", 0.1667, 0.6667, 0.4116], ["N", 0.3333, 1.0, 0.4116], ["N", 0.1667, 0.1667, 0.4116], ["N", 0.3333, 0.5, 0.4116], ["N", 0.5, 0.8333, 0.4116], ["N", 0.5, 0.3333, 0.4116], ["N", 0.6667, 0.6667, 0.4116], ["N", 0.8333, 1.0, 0.4116], ["N", 0.6667, 0.1667, 0.4116], ["N", 0.8333, 0.5, 0.4116], ["N", 0.0, 0.8333, 0.4116], ["N", 1.0, 0.3333, 0.4116], ["Ga", 0.1667, 0.6667, 0.3753], ["Ga", 0.3333, 1.0, 0.3753], ["Ga", 0.1667, 0.1667, 0.3753], ["Ga", 0.3333, 0.5, 0.3753], ["Ga", 0.5, 0.8333, 0.3753], ["Ga", 0.5, 0.3333, 0.3753], ["Ga", 0.6667, 0.6667, 0.3753], ["Ga", 0.8333, 1.0, 0.3753], ["Ga", 0.6667, 0.1667, 0.3753], ["Ga", 0.8333, 0.5, 0.3753], ["Ga", 0.0, 0.8333, 0.3753], ["Ga", 1.0, 0.3333, 0.3753], ["N", 0.0, 0.5, 0.3635], ["N", 0.1667, 0.8333, 0.3635], ["N", 0.0, 0.0, 0.3635], ["N", 0.1667, 0.3333, 0.3635], ["N", 0.3333, 0.6667, 0.3635], ["N", 0.3333, 0.1667, 0.3635], ["N", 0.5, 0.5, 0.3635], ["N", 0.6667, 0.8333, 0.3635], ["N", 0.5, 0.0, 0.3635], ["N", 0.6667, 0.3333, 0.3635], ["N", 0.8333, 0.6667, 0.3635], ["N", 0.8333, 0.1667, 0.3635], ["Ga", 0.0, 0.5, 0.3272], ["Ga", 0.1667, 0.8333, 0.3272], ["Ga", 0.0, 0.0, 0.3272], ["Ga", 0.1667, 0.3333, 0.3272], ["Ga", 0.3333, 0.6667, 0.3272], ["Ga", 0.3333, 0.1667, 0.3272], ["Ga", 0.5, 0.5, 0.3272], ["Ga", 0.6667, 0.8333, 0.3272], ["Ga", 0.5, 0.0, 0.3272], ["Ga", 0.6667, 0.3333, 0.3272], ["Ga", 0.8333, 0.6667, 0.3272], ["Ga", 0.8333, 0.1667, 0.3272], ["N", 0.1667, 0.6667, 0.3154], ["N", 0.3333, 1.0, 0.3154], ["N", 0.1667, 0.1667, 0.3154], ["N", 0.3333, 0.5, 0.3154], ["N", 0.5, 0.8333, 0.3154], ["N", 0.5, 0.3333, 0.3154], ["N", 0.6667, 0.6667, 0.3154], ["N", 0.8333, 1.0, 0.3154], ["N", 0.6667, 0.1667, 0.3154], ["N", 0.8333, 0.5, 0.3154], ["N", 0.0, 0.8333, 0.3154], ["N", 1.0, 0.3333, 0.3154], ["H", 0.3333, 1.0, 0.2965], ["H", 0.1667, 0.1667, 0.2965], ["H", 0.3333, 0.5, 0.2965], ["H", 0.5, 0.8333, 0.2965], ["H", 0.6667, 0.6667, 0.2965], ["H", 0.6667, 0.1667, 0.2965], ["H", 0.8333, 0.5, 0.2965], ["H", 0.0, 0.8333, 0.2965], ["H", 1.0, 0.3333, 0.2965], ["Ga", 0.002, 0.4989, 0.0005], ["Ga", 0.1634, 0.83, 0.0001], ["Ga", 0.9989, 0.9994, 0.0021], ["Ga", 0.1673, 0.3321, 0.9987], ["Ga", 0.3325, 0.665, 0.9991], ["Ga", 0.3287, 0.1617, 0.0001], ["Ga", 0.4976, 0.4985, 0.0003], ["Ga", 0.6641, 0.8283, 0.0007], ["Ga", 0.5014, 0.0014, 0.9987], ["Ga", 0.6686, 0.3333, 0.001], ["Ga", 0.8327, 0.6662, 0.9999], ["Ga", 0.8333, 0.1645, 0.001], ["N", 0.1678, 0.6674, 0.0121], ["N", 0.3339, 0.9973, 0.0115], ["N", 0.1652, 0.167, 0.0122], ["N", 0.3317, 0.4989, 0.0119], ["N", 0.4995, 0.8331, 0.0107], ["N", 0.4977, 0.3297, 0.0113], ["N", 0.6654, 0.6648, 0.0126], ["N", 0.8306, 0.9966, 0.0121], ["N", 0.6672, 0.1646, 0.0123], ["N", 0.8355, 0.5009, 0.0119], ["N", 0.9983, 0.8325, 0.0124], ["N", 0.9996, 0.3296, 0.0118], ["Ga", 0.1672, 0.6671, 0.048], ["Ga", 0.3337, 0.9996, 0.0477], ["Ga", 0.167, 0.1678, 0.0482], ["Ga", 0.3329, 0.4999, 0.0478], ["Ga", 0.4994, 0.8333, 0.0475], ["Ga", 0.4995, 0.3329, 0.0478], ["Ga", 0.6666, 0.6663, 0.0483], ["Ga", 0.8328, 0.9995, 0.0484], ["Ga", 0.6664, 0.166, 0.0482], ["Ga", 0.8341, 0.5006, 0.048], ["Ga", 0.9997, 0.8326, 0.0483], ["Ga", 0.0004, 0.3329, 0.0479], ["N", 0.0, 0.5, 0.06], ["N", 0.1667, 0.8333, 0.06], ["N", 0.0, 0.0, 0.06], ["N", 0.1667, 0.3333, 0.06], ["N", 0.3333, 0.6667, 0.06], ["N", 0.3333, 0.1667, 0.06], ["N", 0.5, 0.5, 0.06], ["N", 0.6667, 0.8333, 0.06], ["N", 0.5, 0.0, 0.06], ["N", 0.6667, 0.3333, 0.06], ["N", 0.8333, 0.6667, 0.06], ["N", 0.8333, 0.1667, 0.06], ["Ga", 0.0, 0.5, 0.0962], ["Ga", 0.1667, 0.8333, 0.0962], ["Ga", 0.0, 0.0, 0.0962], ["Ga", 0.1667, 0.3333, 0.0962], ["Ga", 0.3333, 0.6667, 0.0962], ["Ga", 0.3333, 0.1667, 0.0962], ["Ga", 0.5, 0.5, 0.0962], ["Ga", 0.6667, 0.8333, 0.0962], ["Ga", 0.5, 0.0, 0.0962], ["Ga", 0.6667, 0.3333, 0.0962], ["Ga", 0.8333, 0.6667, 0.0962], ["Ga", 0.8333, 0.1667, 0.0962], ["N", 0.1667, 0.6667, 0.1081], ["N", 0.3333, 1.0, 0.1081], ["N", 0.1667, 0.1667, 0.1081], ["N", 0.3333, 0.5, 0.1081], ["N", 0.5, 0.8333, 0.1081], ["N", 0.5, 0.3333, 0.1081], ["N", 0.6667, 0.6667, 0.1081], ["N", 0.8333, 1.0, 0.1081], ["N", 0.6667, 0.1667, 0.1081], ["N", 0.8333, 0.5, 0.1081], ["N", 0.0, 0.8333, 0.1081], ["N", 1.0, 0.3333, 0.1081], ["Ga", 0.1667, 0.6667, 0.1443], ["Ga", 0.3333, 1.0, 0.1443], ["Ga", 0.1667, 0.1667, 0.1443], ["Ga", 0.3333, 0.5, 0.1443], ["Ga", 0.5, 0.8333, 0.1443], ["Ga", 0.5, 0.3333, 0.1443], ["Ga", 0.6667, 0.6667, 0.1443], ["Ga", 0.8333, 1.0, 0.1443], ["Ga", 0.6667, 0.1667, 0.1443], ["Ga", 0.8333, 0.5, 0.1443], ["Ga", 0.0, 0.8333, 0.1443], ["Ga", 1.0, 0.3333, 0.1443], ["N", 0.0, 0.5, 0.1562], ["N", 0.1667, 0.8333, 0.1562], ["N", 0.0, 0.0, 0.1562], ["N", 0.1667, 0.3333, 0.1562], ["N", 0.3333, 0.6667, 0.1562], ["N", 0.3333, 0.1667, 0.1562], ["N", 0.5, 0.5, 0.1562], ["N", 0.6667, 0.8333, 0.1562], ["N", 0.5, 0.0, 0.1562], ["N", 0.6667, 0.3333, 0.1562], ["N", 0.8333, 0.6667, 0.1562], ["N", 0.8333, 0.1667, 0.1562], ["Ga", 0.0, 0.5, 0.1924], ["Ga", 0.1667, 0.8333, 0.1924], ["Ga", 0.0, 0.0, 0.1924], ["Ga", 0.1667, 0.3333, 0.1924], ["Ga", 0.3333, 0.6667, 0.1924], ["Ga", 0.3333, 0.1667, 0.1924], ["Ga", 0.5, 0.5, 0.1924], ["Ga", 0.6667, 0.8333, 0.1924], ["Ga", 0.5, 0.0, 0.1924], ["Ga", 0.6667, 0.3333, 0.1924], ["Ga", 0.8333, 0.6667, 0.1924], ["Ga", 0.8333, 0.1667, 0.1924], ["N", 0.1667, 0.6667, 0.2043], ["N", 0.3333, 1.0, 0.2043], ["N", 0.1667, 0.1667, 0.2043], ["N", 0.3333, 0.5, 0.2043], ["N", 0.5, 0.8333, 0.2043], ["N", 0.5, 0.3333, 0.2043], ["N", 0.6667, 0.6667, 0.2043], ["N", 0.8333, 1.0, 0.2043], ["N", 0.6667, 0.1667, 0.2043], ["N", 0.8333, 0.5, 0.2043], ["N", 0.0, 0.8333, 0.2043], ["N", 1.0, 0.3333, 0.2043], ["H", 0.3333, 1.0, 0.2232], ["H", 0.1667, 0.1667, 0.2232], ["H", 0.3333, 0.5, 0.2232], ["H", 0.5, 0.8333, 0.2232], ["H", 0.6667, 0.6667, 0.2232], ["H", 0.6667, 0.1667, 0.2232], ["H", 0.8333, 0.5, 0.2232], ["H", 0.0, 0.8333, 0.2232], ["H", 1.0, 0.3333, 0.2232], ["O", 0.29, 0.0551, 0.6806], ["Al", 0.4272, 0.1335, 0.7019], ["Ba", 0.0921, 0.5532, 0.8802], ["O", 0.145, 0.303, 0.5524], ["O", 0.2046, 0.8299, 0.7586], ["O", 0.4309, 0.2697, 0.72], ["O", 0.7527, 0.1601, 0.8632], ["O", 0.7139, 0.967, 0.786], ["O", 0.5832, 0.2217, 0.686], ["O", 0.4958, 0.6828, 0.5962], ["O", 0.0551, 0.3694, 0.6787], ["Ba", 0.7191, 0.3894, 0.7266], ["O", 0.6876, 0.8245, 0.9654], ["Ba", 0.1077, 0.3647, 0.7286], ["O", 0.351, 0.0112, 0.5992], ["O", 0.8424, 0.2644, 0.7465], ["O", 0.7, 0.2229, 0.9233], ["O", 0.1833, 0.6657, 0.6952], ["O", 0.6528, 0.621, 0.9226], ["Ba", 0.3241, 0.8446, 0.9361], ["Al", 0.9933, 0.1622, 0.5641], ["O", 0.839, 0.8763, 0.5965], ["O", 0.291, 0.1382, 0.9666], ["O", 0.877, 0.5803, 0.5953], ["Al", 0.6641, 0.6574, 0.9542], ["Ba", 0.2605, 0.8074, 0.8063], ["O", 0.4918, 0.001, 0.5543], ["Ba", 0.4603, 0.6018, 0.8944], ["O", 0.3366, 0.3935, 0.7552], ["Ba", 0.5508, 0.4774, 0.6741], ["O", 0.5157, 0.5134, 0.9667], ["O", 0.5906, 0.3467, 0.7755], ["O", 0.477, 0.8146, 0.7485], ["Ba", 0.9354, 0.3884, 0.6071], ["O", 0.6584, 0.7837, 0.8733], ["O", 0.0137, 0.5491, 0.5529], ["Al", 0.8298, 0.8398, 0.5652], ["Ba", 0.6599, 0.2971, 0.8778], ["O", 0.8106, 0.1276, 0.9657], ["O", 0.4812, 0.5086, 0.5544], ["O", 0.9688, 0.9963, 0.5523], ["Ba", 0.0782, 0.7971, 0.619], ["O", 0.6932, 0.9565, 0.6948], ["O", 0.8826, 0.5507, 0.8888], ["Al", 0.5386, 0.8689, 0.7792], ["O", 0.6027, 0.5587, 0.7306], ["O", 0.3186, 0.6567, 0.965], ["O", 0.4691, 0.991, 0.7788], ["O", 0.0257, 0.4975, 0.9672], ["Ba", 0.3186, 0.5721, 0.632], ["O", 0.9927, 0.0035, 0.9665], ["Al", 0.8566, 0.5498, 0.5642], ["Ba", 0.3467, 0.1696, 0.7639], ["Ba", 0.6208, 0.9673, 0.5916], ["Ba", 0.6561, 0.9967, 0.8979], ["O", 0.8385, 0.1569, 0.5557], ["O", 0.1775, 0.634, 0.5975], ["Ba", 0.0913, 0.2228, 0.9224], ["Ba", 0.1256, 0.8456, 0.7114], ["O", 0.1546, 0.4937, 0.9216], ["O", 0.8142, 0.6617, 0.9662], ["Al", 0.8497, 0.514, 0.6547], ["Ba", 0.4598, 0.1642, 0.6398], ["Ba", 0.1554, 0.1939, 0.6757], ["Ba", 0.7833, 0.1909, 0.6723], ["Ba", 0.4456, 0.7374, 0.7006], ["O", 0.3987, 0.0082, 0.7249], ["O", 0.4069, 0.9309, 0.8439], ["O", 0.2017, 0.8299, 0.5553], ["O", 0.8433, 0.6968, 0.5525], ["O", 0.177, 0.9236, 0.8748], ["O", 0.1724, 0.3492, 0.9647], ["O", 0.4469, 0.744, 0.8019], ["O", 0.8064, 0.6438, 0.6513], ["O", 0.4152, 0.3682, 0.6317], ["Al", 0.3436, 0.9977, 0.5672], ["O", 0.5229, 0.0231, 0.9642], ["Al", 0.9323, 0.0351, 0.6157], ["Ba", 0.562, 0.5644, 0.7762], ["O", 0.3187, 0.1279, 0.5532], ["Al", 0.1733, 0.501, 0.9542], ["Al", 0.4276, 0.4257, 0.7268], ["O", 0.5283, 0.678, 0.6574], ["Ba", 0.4761, 0.3093, 0.9383], ["O", 0.7139, 0.3936, 0.5544], ["Al", 0.4837, 0.6586, 0.565], ["Al", 0.3353, 0.9129, 0.873], ["Ba", 0.7813, 0.8621, 0.6627], ["Al", 0.6804, 0.1707, 0.9542], ["O", 0.7369, 0.3607, 0.6381], ["O", 0.6578, 0.8063, 0.5536], ["O", 0.8508, 0.993, 0.9227], ["Ba", 0.6576, 0.58, 0.612], ["O", 0.418, 0.0554, 0.8957], ["Ba", 0.3119, 0.2873, 0.5857], ["O", 0.3344, 0.7697, 0.8888], ["Ba", 0.868, 0.5121, 0.937], ["Ba", 0.8737, 0.7915, 0.8935], ["Ba", 0.7239, 0.2205, 0.7862], ["Al", 0.0549, 0.5273, 0.6785], ["Al", 0.3795, 0.9039, 0.7503], ["O", 0.0294, 0.5672, 0.6467], ["O", 0.3483, 0.4577, 0.7019], ["Al", 0.1398, 0.9889, 0.9554], ["O", 0.0312, 0.1775, 0.5956], ["O", 0.1449, 0.843, 0.9664], ["Ba", 0.6331, 0.9192, 0.8354], ["O", 0.3038, 0.2426, 0.8977], ["O", 0.3342, 0.6643, 0.5524], ["O", 0.8006, 0.0633, 0.6285], ["O", 0.0292, 0.0056, 0.6376], ["O", 0.0422, 0.1107, 0.7169], ["Al", 0.8313, 0.9836, 0.9543], ["Ba", 0.8024, 0.011, 0.7362], ["Al", 0.1859, 0.6668, 0.5666], ["O", 0.6816, 0.3175, 0.9675], ["O", 0.8793, 0.4895, 0.6866], ["O", 0.1522, 0.9935, 0.9234], ["Al", 0.2593, 0.0656, 0.8964]]}, "definitions": "The barrier for holes is the channel's valence edge less the insulator's, and that for electrons is the insulator's conduction edge less the channel's. By our own rule, the glass's valence edge passes over one filled level for every 20 anions, which in oxides usually puts it 0.2 to 0.7 eV under the highest, and with nitrogen can put it further. Its conduction edge passes over up to as many empty levels that are spread over fewer than ten atoms.", "notes_on_the_results": {"known_limit": "Against 12 measured cases on GaN and SiC, ten of this method's conduction edges were within about 0.8 eV, as often high as low. MgO's was about 3 eV too low, and that of an oxide of Al and Ti 1.5 eV too high. So a change in the barrier for electrons between insulators was no better than predicting none. "}, "run_times": ["r²SCAN and HSE06 on the channel's crystal (4 atoms): 11 s on 16 vCPUs (Intel Xeon).", "melt, quench and vibrations of the glass with PET-MAD, 6 runs (99 atoms): 1,309 to 2,111 s each on 4 vCPUs (AMD EPYC).", "r²SCAN relaxation of the glass in the DFT code, 6 runs (99 atoms): 98 to 584 s each on 16 vCPUs (AMD EPYC).", "levels of the glass in the DFT code, once with HSE06 and twice with dielectric-dependent PBE0, 6 runs (99 atoms): 202 to 371 s each on 16 vCPUs (AMD EPYC).", "melt and quench of the insulator on the channel with PET-MAD, 10 runs (287 atoms): 1,217 to 4,203 s each on 16 vCPUs (AMD EPYC).", "r²SCAN relaxation of the stack in the DFT code, 10 runs (377 atoms): 624 to 1,492 s each on 16 vCPUs (AMD EPYC, Intel Xeon)."]}